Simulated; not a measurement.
{"formula": "EuPdIn2", "space_group": "Cmcm", "property": "phonon-limited electrical resistivity", "method": {"name": "Harmonic phonons and their coupling to each spin's electrons by linear response in PBEsol, without spin–orbit coupling, and then the Boltzmann equation with the spins held in the ground state's order, whose result our own script scales to the converged plasma energies", "program": "dft", "known_error": "It leaves out magnons and disorder of the spins, and in our tests it gave 0.24 to 0.79 times the measured resistivities of seven magnets that are ordered at 300 K, and Fe's current a polarisation of 21%, against 77% measured in a film (arXiv:2412.20531), but no crystal in those tests has f electrons among its bands."}, "notes": ["The mesh of phonons stands for a supercell 13 Å wide.", "The resistivity that is given without an axis is the inverse of the conductivity's mean over directions, any mean free path is a mean too, and each plasma energy a root mean square.", "Magnons and disorder of the spins are left out. They add to the resistivity and mix the two spins' currents, the more so the nearer the ordering temperature is, which isn't calculated here. PBEsol treats the f electrons of Eu as ordinary band electrons, which is wrong where they are nearly localised.", "A magnet's phonons are interpolated plainly, with no correction from the mesh for the Fermi surface, which can put λ a fifth or more off.", "These numbers are for spins that are held in order, which can itself make directions differ. If the real crystal orders only below 300 K, or not at all, then at 300 K its current isn't polarised, and any disordered moments may scatter more than the phonons do.", "It's in PBEsol since we don't run r²SCAN's linear response on magnets.", "The remaining notes are on the crystal's structure and ground state.", "r²SCAN puts Eu's filled 4f levels too high, which narrows the gap of a compound of divalent Eu or closes it, and its volume can be 5% too small.", "r²SCAN can choose the wrong magnetic order in a metal."], "caution": "Some of these results are doubtful; see the notes after them.", "values": {"resistivity_300K_microohm_cm": 20, "resistivity_by_axis_300K_microohm_cm": {"a": 21, "b": 22, "c": 18}, "current_weighted_mean_free_path_300K_nm": 9.0, "currents_spin_polarisation_towards_the_majority_percent": -15, "largest_size_of_that_polarisation_along_any_direction_percent": 20, "carriers_by_spin": {"majority": {"plasma_energy_eV": 2.4, "states_at_fermi_level_per_eV_per_atom": 0.48, "electron_phonon_coupling_lambda": 0.2, "transport_electron_phonon_coupling": 0.22}, "minority": {"plasma_energy_eV": 3.1, "states_at_fermi_level_per_eV_per_atom": 0.19, "electron_phonon_coupling_lambda": 0.29, "transport_electron_phonon_coupling": 0.29}}}, "structure": {"cell": {"a": 4.555, "b": 10.58, "c": 7.827}, "sites": [["Eu", "4c", 0, 0.0653, 0.25], ["Pd", "4c", 0, 0.7836, 0.25], ["In", "8f", 0, 0.3533, 0.053]], "relaxed_in": "r²SCAN", "starting_structure": "a calculated one from the Materials Project"}, "ground_state": {"method": "r²SCAN", "program": "dft", "energy_above_hull_meV_per_atom": 0, "magnetic_order": "ferromagnetic"}, "notes_on_the_results": {"notes": ["The values aren't for the structure given, but for the one to which it relaxes again in PBEsol, where its volume is 3.9% smaller. The moments within its atoms' spheres are 2% below the ground state's, and its net moment is 6.98 μB per formula unit, against the ground state's 7.12.", "The current is shared between the spins by Ziman's formula, as if only phonons scattered, and no collision flipped a spin. Its polarisation is then −15% in the mean over directions, and runs from −20% to −4% with the direction.", "Any mean free path isn't scaled to the converged plasma energies, and its convergence wasn't checked. With an eighth of the points on the mesh for the Fermi surface, the resistivity differs by up to 2%. For any spin that carries much of the current, the full mesh's density of states is within 3% of the converged one. The phonons' own mesh wasn't refined. At q = (0, 0, 0.5), q = (0, 1, 0.5) and q = (0.5, 0.5, 0) in the reciprocal axes of the cell that is given, where a distortion would double the primitive cell, the phonons are merely interpolated, so an instability there could be missed.", "The remaining notes are on the crystal's structure and ground state.", "Learned potentials relaxed some other structures of this formula and put them higher, and DFT didn't calculate them, so one may still be lower."]}, "run_times": {"this_property": ["PBEsol single point, 2 runs (8 atoms, spin-polarised): 21 s (75 k-points) and 50 s (540 k-points) on 4 vCPUs (Intel Xeon).", "PBEsol relaxation (8 atoms, 240 k-points, spin-polarised, 6 steps): 30 s on 16 vCPUs (Intel Xeon).", "PBEsol DFPT electron–phonon coupling with its ground state and Boltzmann resistivity (8 atoms, 324 k-points, 12-point q-mesh, 6,144-point fine k- and q-mesh, spin-polarised): 73 min on 60 vCPUs (Intel Xeon).", "Together these used 73 vCPU-hours."]}}